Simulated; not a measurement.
{"formula": "Rb3Tm2Cu4Br13", "space_group": "Pn-3", "property": "band gap", "method": {"name": "HSE06, without phonons or spin–orbit coupling", "program": "our DFT code", "known_error": "In our tests on 80 compounds of Cu or Ag, HSE06 missed the measured gap by 0.35 eV on average, and was usually too narrow."}, "notes": ["Real 4f levels can lie within the gap, and absorb light below it.", "The remaining notes are on the crystal's structure and ground state.", "Tm is calculated as trivalent, with its 4f electrons held in the core, so their moment and levels are left out. Its PAW file is pslibrary's, regenerated with an added f projector that was set by agreement with VASP."], "structure": {"origin_choice": 2, "cell": {"a": 10.889}, "sites": [["Rb", "6d", 0.25, 0.75, 0.75], ["Tm", "4b", 0, 0, 0], ["Cu", "8e", 0.3781, 0.3781, 0.3781], ["Br", "2a", 0.25, 0.25, 0.25], ["Br", "24h", 0.0146, 0.2503, 0.9733]], "relaxed_in": "r²SCAN+rVV10", "starting_structure": "a measured one from the Crystallography Open Database"}, "values": {"band_gap_eV": 3.75, "gap_type": "direct", "valence_top_at": "Γ", "conduction_bottom_at": "Γ", "least_direct_gap_eV": 3.75}, "ground_state": {"method": "r²SCAN+rVV10", "program": "our DFT code", "energy_above_hull_meV_per_atom": 10, "band_gap_eV": 2.45, "magnetic_order_without_4f_moments": "none"}, "notes_on_the_results": {"notes": ["The remaining notes are on the crystal's structure and ground state.", "r²SCAN binds monovalent Cu in halides too weakly against divalent Cu and the metal, by 0.3 to 0.5 eV for each Cu atom in our tests against measurement. So it makes the real CuCl, CuBr and CuI unstable, and halides with less Cu too stable. Tm's empty 4f level may really lie below the conduction band, and narrow the gap."]}, "run_times": {"this_property": ["Our DFT code, HSE06 single point with band energies (44 atoms, 4 k-points, bands at 2 k-points): 3.6 min on 32 vCPUs (AMD EPYC)."]}}